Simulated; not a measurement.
{"formula": "Y6Ru2Bi", "space_group": "Immm", "property": "Bader charges", "method": {"name": "r²SCAN, with Bader's analysis of the density", "program": "our DFT code", "known_error": "In our tests on over 100 crystals, our DFT code's and VASP's mean charges of an element differed by 0.01 e in the median, and by about 0.3 e at most, in perchlorates, where our DFT code's match a calculation with all the electrons."}, "notes": ["Sites are numbered by element in the order of the structure's list, and are given only where an element's atoms differ by 0.05 e or more.", "A Bader charge is not an oxidation state: in a salt it's usually smaller, and in an alloy it also counts how the atoms share the space.", "Our own script averages the atoms' charges, and gives any maximum of the density on a bond between two like atoms of a non-metal or metalloid to those atoms.", "Electrons between the atoms, as in an electride, count as an atom's unless the density has a maximum there.", "The values leave out spin–orbit coupling."], "caution": "The crystal's structure or ground state is in some doubt; see the notes after the results.", "values": {"mean_charges_e": {"Y": 1.18, "Ru": -2.57, "Bi": -1.95}, "charges_of_unlike_sites_e": {"Y1": 0.99, "Y2": 1.27, "Y3": 1.29, "Ru1": -2.52, "Ru2": -2.62, "Bi1": -2.08, "Bi2": -1.83}, "mean_basin_volumes_Å3": {"Y": 21.3, "Ru": 33.8, "Bi": 45.9}}, "structure": {"cell": {"a": 9.557, "b": 9.797, "c": 10.304}, "sites": [["Y", "8l", 0, 0.288, 0.2369], ["Y", "8m", 0.1827, 0, 0.1711], ["Y", "8n", 0.285, 0.3183, 0], ["Ru", "4g", 0, 0.1681, 0], ["Ru", "4i", 0, 0, 0.3777], ["Bi", "2b", 0, 0.5, 0.5], ["Bi", "2d", 0.5, 0, 0.5]], "relaxed_in": "r²SCAN", "starting_structure": "a calculated one from the Alexandria database"}, "ground_state": {"method": "r²SCAN", "program": "our DFT code", "energy_above_hull_meV_per_atom": 56, "magnetic_order": "ferromagnetic", "kind_of_order_is_decided_in_this_method": false}, "notes_on_the_results": {"notes": ["The remaining notes are on the crystal's structure and ground state.", "The magnetic order is undecided, since no order with opposed spins was tried. DFT often gives a metal weak moments that the real one lacks, so this one's may not be real."]}, "run_times": {"this_property": ["Our DFT code, r²SCAN single point with Bader charges (18 atoms, 192 k-points, spin-polarised): 2.0 min on 16 vCPUs (Intel Xeon)."]}}